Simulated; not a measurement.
{"material": "amorphous Si₆₈P₁₇Al₁₅ oxide", "nominal_atomic_percent": {"Al": 4.98, "O": 66.78, "P": 5.65, "Si": 22.59}, "how_its_cells_were_made": "The learned potential PET-MAD-S 1.6 cooled 6 melts of about 98 atoms (starting temperature 3900 to 4500 K) at 87 to 99 K/ps, with its pressure corrected to DFT's, to 45% of their starting temperature, and then to 300 K in a few ps. VASP, in r²SCAN+rVV10 without spin, then relaxed each glass's atoms and volume at 0 K. Springs kept the hot anions from pairing. So fast a quench leaves more disorder than a real glass has, and the composition may really crystallise or unmix.", "cell": "Number 2 of 6. One cell's values scatter about the glass's.", "atoms_in_the_cell": {"Al": 4, "O": 65, "P": 6, "Si": 22}, "structure": {"method": "A learned potential's quench, last relaxed in r²SCAN+rVV10 by our DFT code.", "cubic_cell_side_angstrom": 11.456, "positions_angstrom": {"Al": [[10.62, 1.71, 7.06], [1.85, 7.38, 9.07], [10.19, 6.47, 4.28], [2.55, 5.1, 3.78]], "O": [[1.79, 2.24, 9.81], [5.14, 11.24, 3.44], [10.78, 4.66, 11.24], [3.46, 9.47, 6.86], [8.13, 8.81, 9.56], [11.02, 2.02, 11.25], [3.82, 2.08, 8.1], [7.5, 4.42, 3.7], [1.38, 8.94, 9.79], [7.87, 3.8, 6.21], [9.77, 9.85, 6.5], [4.89, 7.81, 5.49], [0.86, 11.38, 10.05], [4.24, 1.8, 1.87], [10.29, 7.33, 5.8], [10.84, 1.52, 8.72], [2.54, 2.87, 5.97], [5.77, 10.23, 5.83], [10.51, 9.71, 10.44], [0.77, 6.66, 0.73], [9.18, 11.32, 4.63], [1.9, 8.46, 5.15], [3.44, 6.97, 9.58], [10.33, 8.09, 8.36], [1.69, 9.39, 2.89], [10.01, 7.17, 10.81], [6.38, 3.04, 0.74], [0.73, 6.19, 9.62], [7.78, 4.47, 10.46], [0.99, 9.87, 7.04], [6.16, 5.72, 6.07], [3.25, 4.3, 9.49], [8.06, 8.03, 7.04], [2.33, 3.7, 2.72], [7.07, 6.59, 9.0], [9.94, 4.77, 4.68], [2.8, 8.12, 0.85], [1.29, 4.92, 4.95], [4.33, 0.95, 5.7], [11.42, 3.41, 2.0], [5.22, 3.26, 6.18], [11.21, 0.42, 5.96], [3.52, 10.58, 1.44], [6.94, 0.92, 5.03], [8.78, 6.74, 3.26], [6.31, 4.22, 8.3], [8.98, 3.28, 1.02], [11.16, 9.87, 4.39], [4.37, 2.22, 10.66], [1.96, 7.54, 7.37], [4.04, 5.45, 4.53], [11.39, 3.13, 6.53], [0.02, 7.37, 3.49], [2.41, 6.44, 2.61], [8.87, 1.32, 6.66], [0.72, 2.44, 4.14], [5.73, 0.39, 0.74], [5.36, 5.37, 10.53], [6.16, 6.64, 3.51], [7.36, 5.44, 1.39], [0.98, 9.96, 0.56], [1.48, 1.36, 1.98], [3.07, 5.66, 0.34], [5.77, 8.7, 7.96], [8.89, 2.31, 4.36]], "P": [[1.21, 2.63, 2.67], [0.58, 9.98, 10.52], [8.44, 1.13, 5.22], [2.26, 6.68, 1.15], [10.46, 10.7, 5.44], [2.01, 8.89, 6.65]], "Si": [[3.79, 5.6, 10.28], [4.61, 0.2, 1.96], [5.28, 6.37, 4.86], [7.19, 8.06, 8.41], [9.66, 8.23, 6.89], [1.07, 3.41, 5.45], [3.31, 2.69, 9.51], [5.22, 1.97, 0.55], [8.61, 3.93, 4.76], [7.48, 5.88, 2.95], [0.37, 1.52, 9.95], [11.27, 6.14, 10.9], [0.78, 8.65, 3.98], [5.48, 0.1, 4.99], [6.64, 5.16, 9.56], [10.55, 3.31, 0.65], [3.94, 2.32, 6.5], [9.68, 8.41, 9.81], [6.38, 4.25, 6.68], [2.29, 9.58, 1.46], [7.63, 4.06, 0.58], [5.0, 9.0, 6.55]]}}, "density": {"method": "The volume that VASP's r²SCAN+rVV10 gave after the learned potential's quench.", "known_error": "It was 4% from the measured density (root mean square) in 45 oxide glasses and dense films.", "caution": "Some of these results are doubtful; see the notes after them.", "g_per_cm3": 2.16, "notes_on_the_results": {"caution": ["In this cell, 9.1% of the volume lies over 2.2 Å from any atom, where another cell of this glass has 2%. Such holes can put the density, the conductivity and the dielectric constants far under a dense film's."]}}, "thermal_conductivity": {"method": "Calculated by the harmonic theory of Allen and Feldman, in r²SCAN+rVV10 without spin, by our plane-wave PAW DFT code. That relaxed the cell's atoms again at its volume, to 0.003 eV/Å, and found its force constants by perturbation theory, at 500 eV and Γ. They were interpolated to 4×4×4 wavevectors, with the long-ranged forces of the Born charges. A mode's diffusivity sums its couplings to the others by the heat flux, and we gave that sum's delta function a Gaussian's standard deviation of 1.5 meV, which is four spacings of the lower half of the modes. The modes have Bose–Einstein statistics, and the structure is frozen at every temperature. Anharmonicity, the long free paths of sound waves, any electrons' heat and a film's interfaces are left out.", "known_error": "It usually reads low, and it failed its check on films. For about 55 bulk oxide glasses at room temperature, it gave a median 0.8 of the measured value, and 0.65 to 1.1 for eight in ten. About a quarter of those were measured as diffusivities, which we multiplied by our own heat capacities. For 19 oxide and nitride films the median was 0.8 too, but that range was 0.5 to 1.6, and it predicted the changes between one laboratory's films no better than assuming none. In–Zn and In–Ga–Zn oxides read 0.45 to 0.75, and no oxide of Hf or Zr could be checked. Other temperatures are nearly unchecked, and the cold values can be much lower still, as Si₃N₄'s was at 100 K.", "at_300_k_w_per_m_k": 0.948, "along_x_y_and_z_at_300_k_w_per_m_k": [0.937, 0.958, 0.95], "by_temperature_w_per_m_k": {"100 K": 0.494, "150 K": 0.673, "200 K": 0.796, "250 K": 0.883, "300 K": 0.948, "400 K": 1.04, "500 K": 1.09, "600 K": 1.13}}, "dielectric_response": {"method": "Perturbation theory in r²SCAN+rVV10 by our DFT code, on a shifted 2×2×2 mesh, with the ions' part from the harmonic modes at Γ. One soft mode can dominate that part in a cell.", "known_error": "These weren't themselves checked against measurements. In 356 oxide cells both constants were a median 2% above those of a method in VASP, whose static constant erred by about 25% against measured oxides. That one was 1.6 to 1.8 times too high for five of nine films with much La or Zr, and only 0.4 to 0.6 of the four highest measured constants, those of Nb₂O₅, SrTa₂O₆, LaLuO₃ and a bismuth borate.", "electronic_dielectric_constant": 2.1, "static_dielectric_constant": 3.81, "mean_born_charges_e": {"Al": 2.65, "O": -1.58, "P": 3.47, "Si": 3.23}}, "run_times": ["r²SCAN+rVV10 relaxation, perturbation theory with a field and Allen–Feldman sums in our DFT code (97 atoms): 430 s on 16 vCPUs (AMD EPYC)."]}